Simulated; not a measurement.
{"formula": "Ag2ZnI4", "space_group": "I-42m", "property": "spin–orbit splittings at the band edges", "method": {"name": "r²SCAN with spin–orbit coupling", "program": "dft", "known_error": "In our tests on 11 semiconductors with no atom heavier than tellurium, r²SCAN's split-off energies were typically 5% under the measured ones (in Carrier and Wei, arXiv:cond-mat/0403409), while its gaps are usually too narrow, and its spin splittings have had only one test against measurement (Sakano et al., arXiv:1205.3005)."}, "notes": ["The bands, and so the gap, were made self-consistent with spin–orbit coupling, with no atom moved.", "The remaining notes are on the crystal's structure and ground state.", "r²SCAN+rVV10 puts Cu's and Ag's filled d levels too high, so such a compound's gap is typically 1 to 2 eV too narrow, and can close.", "With spin–orbit coupling a gap in r²SCAN+rVV10 is usually too narrow, so it needn't be nearer the real one than the gap without."], "structure": {"cell": {"a": 6.363, "c": 12.181}, "sites": [["Ag", "4d", 0, 0.5, 0.25], ["Zn", "2a", 0, 0, 0], ["I", "8i", 0.2496, 0.2496, 0.111]], "relaxed_in": "r²SCAN+rVV10", "starting_structure": "a calculated one from the Alexandria database"}, "values": {"r²SCAN_gap_without_the_coupling_eV": 2.55, "r²SCAN_gap_with_the_coupling_eV": 2.3, "valence_top_at": "Γ", "conduction_bottom_at": "Γ", "valence_split_off_energy_eV": 0.71, "valence_spin_splitting_meV": 0, "valence_spin_splitting_coefficient_α_eV_Å": "under 0.05", "conduction_spin_splitting_meV": 0, "conduction_spin_splitting_coefficient_α_eV_Å": "under 0.05"}, "ground_state": {"method": "r²SCAN+rVV10", "program": "dft", "energy_above_hull_meV_per_atom": 10, "magnetic_order": "none"}, "notes_on_the_results": {"notes": ["Without the coupling, the valence edge at Γ has three levels within 207 meV. With it, the second pair of levels there lies 112 meV lower than the first, and the third 786 meV lower. That fits one threefold level which the crystal field has split, with a split-off energy of 708 meV, though the levels' orbitals weren't examined.", "Without the coupling, the conduction edge isn't a threefold level that lies clear of the other bands, so it gets no split-off energy.", "Spins at the valence edge: the band's two branches lie within 1 meV of each other. Near Γ they have no splitting that is linear in k, or one with a coefficient under 0.05 eV Å. The fit gives about 0.044, which is too small to be resolved here.", "Spins at the conduction edge: the band's two branches lie within 1 meV of each other. Near Γ they have no splitting that is linear in k, or one with a coefficient under 0.05 eV Å. The fit gives about 0.014, which is too small to be resolved here.", "The remaining notes are on the crystal's structure and ground state.", "Another structure of this formula, one built by analogy with a form of Ag₂HgI₄, in space group I-4, lies 7 meV per atom below the crystal."]}, "run_times": {"this_property": ["r²SCAN single point, 2 runs (7 atoms): 12 s (36 k-points) and 21 s (147 k-points) on 4 vCPUs (Intel Xeon).", "r²SCAN single point with band energies, 2 runs (7 atoms, 36 k-points): 11 s (bands at 3 k-points) and 33 s (bands at 39 k-points) on 4 vCPUs (Intel Xeon).", "r²SCAN+SOC single point with band energies (7 atoms, 36 k-points, with a search for the band edges over many further k-points): 23 s on 16 vCPUs (Intel Xeon).", "Together these used 11 vCPU-minutes."]}}